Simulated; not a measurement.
{"interface": "Rh(111) under a silica sheet that faces it with 4 metal-bound oxygens", "series": ["Rh(111) under sheets of methylated silica", "Metals under a silica sheet that faces them with 4 metal-bound oxygens"], "model": "One (111) layer of cristobalite, Si8O12 in a cell, with four methyl groups on its far side, stands for a low-k film. It takes the lattice of a slab of four metal layers, of which two are held. A real film is amorphous, porous and thicker, and a deposited metal can react with it.", "method": "Plane-wave PAW calculations in the DFT code, at 0 K and with no zero-point energy, in a cell 30 Å high with a dipole correction, and a smooth cutoff centred on 570 eV. The structures were relaxed in r²SCAN+rVV10, with 3×3 k-points and 0.25 eV of Gaussian smearing. The values are single points on those, at that lattice. The functionals have 4×4 or 5×5 k-points and 0.2 eV of Gaussian smearing, extrapolated to none, and a search for lower electronic states. The RPA is on PBEsol's orbitals, without spin, on 3×3 k-points with 0.1 eV of Fermi–Dirac smearing and a screening cutoff of 200 eV. H2 has a box of its own, about 11 Å wide, and in the RPA only Γ, with fixed occupations.", "search": "The learned potential PET-MAD and D3 relaxed 96 random starts of the sheet on the metal, and 48 of the free one. r²SCAN+rVV10 then relaxed 5 and 3 of the low forms in which the sheet stayed whole, and the lowest of each counts. No reaction of the groups was searched for.", "known_errors": "With 2×2 k-points, or a screening cutoff of 150 eV, the RPA's values moved by up to 0.014 J/m² (4%) in three cases on Ru, and by up to 0.026 (14%) in two on Cu. Finer runs than ours didn't finish. With a methylated sheet raised by 4.5 Å, on Ru and on Cu, it gave within 0.003 J/m² of zero. In five cases another random search moved r²SCAN+rVV10's value by under 1% in four, and by 0.04 J/m² (14%) in one. One sheet lacks the dispersion of a thicker film's deeper layers, so its works are probably low.", "lab_check": "This sort has had no lab check, as a brief search found no measured work of adhesion on a low-k film. The nearest value that we have, compared after ours were known, is 0.8 J/m² for solid Cu on SiO2 at 500 °C (Furuya 1995, doi:10.1063/1.360604, from its abstract). For Cu under the hydroxylated sheet the RPA is 82% below that, and r²SCAN+rVV10 63%, though that silica's surface groups are unknown to us.", "doubts": ["Some of these results are doubtful; see the notes after them."], "result": {"quantity": "the energy gained when the hydroxylated sheet binds to the metal and releases H2, in J/m²", "about": "It's against the bare metal and the free sheet with all its hydroxyls, each relaxed on that lattice, with the lost hydrogen as H2. So it's a reaction's energy, and not the work of breaking the bonds.", "values": {"r²SCAN+rVV10": 0.246, "r²SCAN": -0.063, "rev-vdW-DF2": 0.076, "RPBE+D4": 0.442, "RPA": 0.004}}, "r²SCAN+rVV10": {"area_A2": 80.8, "shortest_distance_to_the_metal_A": {"O": 2.13, "Si": 3.25}, "work_function_eV": {"bare": 5.24, "covered, which includes the sheet's own dipole": 3.89}, "free_sheets_vacuum_level_on_its_far_side_less_its_near_sides_eV": -1.24, "bader_charge_of_the_sheet_e": -2.25}, "structure": {"about": "Relaxed in r²SCAN+rVV10, in Å.", "cell": [[9.375, 2.32, 0.0], [-6.697, 6.959, 0.0], [0.0, 0.0, 30.0]], "atoms": ["Rh 0.000 -0.000 7.500", "Rh 1.339 -0.773 9.687", "Rh 2.660 -1.533 11.889", "Rh 4.033 -2.298 14.025", "Rh -1.339 2.320 7.500", "Rh 0.000 1.546 9.687", "Rh 1.338 0.772 11.813", "Rh 2.630 -0.007 13.967", "Rh -2.679 4.639 7.500", "Rh -1.339 3.866 9.687", "Rh -0.006 3.074 11.904", "Rh 1.311 2.326 14.007", "Rh -4.018 6.959 7.500", "Rh -2.679 6.186 9.687", "Rh -1.335 5.414 11.822", "Rh 0.013 4.614 14.006", "Rh 1.339 2.320 7.500", "Rh 2.679 1.546 9.687", "Rh 4.020 0.773 11.817", "Rh 5.385 -0.015 14.036", "Rh 0.000 4.639 7.500", "Rh 1.339 3.866 9.687", "Rh 2.672 3.121 11.856", "Rh 4.017 2.330 14.007", "Rh -1.339 6.959 7.500", "Rh 0.000 6.186 9.687", "Rh 1.334 5.413 11.821", "Rh 2.685 4.639 13.995", "Rh 4.018 2.320 7.500", "Rh 5.357 1.546 9.687", "Rh 6.696 0.769 11.931", "Rh 8.013 0.015 14.027", "Rh 2.679 4.639 7.500", "Rh 4.018 3.866 9.687", "Rh 5.336 3.079 11.856", "Rh 6.691 2.290 14.013", "Rh 1.339 6.959 7.500", "Rh 2.679 6.186 9.687", "Rh 4.044 5.407 11.848", "Rh 5.357 4.650 13.999", "Rh 6.697 2.320 7.500", "Rh 8.036 1.546 9.687", "Rh 9.368 0.773 11.816", "Rh 10.723 0.015 13.998", "Rh 5.357 4.639 7.500", "Rh 6.697 3.866 9.687", "Rh 8.025 3.089 11.816", "Rh 9.361 2.318 13.973", "Rh 4.018 6.959 7.500", "Rh 5.357 6.186 9.687", "Rh 6.699 5.440 11.854", "Rh 8.062 4.647 14.020", "Si 1.991 1.286 17.041", "Si 0.875 3.991 17.866", "O 0.912 2.422 17.463", "O 3.194 1.244 18.122", "O 1.171 -0.113 17.117", "O 2.582 1.531 15.555", "C 0.415 4.200 19.638", "H 0.367 5.260 19.898", "H -0.558 3.751 19.848", "H 1.158 3.724 20.283", "Si -1.540 5.658 17.093", "Si -1.899 8.377 18.314", "O -1.116 7.037 17.827", "O -0.197 4.753 16.895", "O -2.594 4.924 18.082", "O -2.238 5.951 15.673", "C -1.535 8.684 20.093", "H -2.113 9.530 20.470", "H -1.784 7.809 20.696", "H -0.476 8.907 20.241", "Si 6.709 3.369 17.078", "Si 5.902 5.913 18.338", "O 6.883 4.636 18.076", "O 7.903 2.329 17.350", "O 5.287 2.660 17.388", "O 6.722 3.848 15.529", "C 5.266 5.927 20.066", "H 6.080 5.899 20.793", "H 4.676 6.827 20.251", "H 4.620 5.064 20.244", "Si 3.078 5.929 17.101", "Si 2.564 8.746 18.035", "O 2.509 7.125 18.034", "O 4.679 5.808 17.272", "O 2.374 4.563 17.599", "O 2.730 6.190 15.537", "C 2.728 9.366 19.765", "H 2.489 10.431 19.811", "H 2.052 8.834 20.438", "H 3.747 9.233 20.135"]}, "notes_on_the_results": {"doubts": ["In r²SCAN+rVV10 one of the cells is magnetic, with 18.4 μB in all.", "In r²SCAN one of the cells is magnetic, with 18.6 μB in all.", "In RPA the DFT code warned of large_rpa_mesh_correction."]}, "run_times": ["r²SCAN+rVV10 relaxation of a bulk crystal, in the DFT code (4 atoms): 16 s on 8 vCPUs (AMD EPYC).", "r²SCAN+rVV10 relaxation, in the DFT code, 3 runs (2 to 52 atoms): 8 to 16 s each on one H200.", "relaxations with the learned potential PET-MAD and D3, and not DFT, 2 runs (44 to 92 atoms): 164 to 301 s each on 16 vCPUs (AMD EPYC, Intel Xeon).", "r²SCAN+rVV10 relaxation, in the DFT code, 7 runs (44 to 92 atoms): 29 to 226 s each on 16 vCPUs (AMD EPYC).", "r²SCAN+rVV10 single point, in the DFT code, 4 runs (44 to 92 atoms): 39 to 956 s each on 32 vCPUs (AMD EPYC).", "r²SCAN+rVV10 single point, in the DFT code (2 atoms): 8 s on one H200.", "r²SCAN single point, in the DFT code, 3 runs (44 to 92 atoms): 39 to 1,159 s each on 32 vCPUs (AMD EPYC).", "r²SCAN single point, in the DFT code (2 atoms): 9 s on one H200.", "rev-vdW-DF2 single point, in the DFT code, 3 runs (44 to 92 atoms): 30 to 242 s each on 32 vCPUs (AMD EPYC).", "rev-vdW-DF2 single point, in the DFT code (2 atoms): 10 s on one H200.", "RPBE+D4 single point, in the DFT code, 3 runs (44 to 92 atoms): 26 to 254 s each on 32 vCPUs (AMD EPYC).", "RPBE+D4 single point, in the DFT code (2 atoms): 10 s on one H200.", "RPA@PBEsol single point, in the DFT code, 4 runs (2 to 92 atoms): 9 to 433 s each on one H200."]}